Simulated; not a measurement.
{"formula": "SmOs2Si2", "space_group": "I4/mmm", "property": "orbital make-up of the electronic states", "method": {"name": "r²SCAN, with Löwdin's projections of the states", "program": "our DFT code", "known_error": "In our tests on 61 crystals, our DFT code and VASP agreed within 0.05 eV on a centre and 1 point on a share nine times in ten, but another choice of orbitals often changes a share by 10 to 60% of itself, and typically moves a centre by 0.1 eV, or by 0.3 for an early metal's d and 0.7 for a metal's p."}, "notes": ["Our DFT code projects the states on free atoms' orbitals, made orthogonal by Löwdin's method, and our own script averages over energy, so counts and shares are approximate.", "A shell's centre is the mean energy of the middle 80% of its filled states, over all its element's atoms, and its marks are the means around their 10% and 90% points. Its count includes its share of the bonds, so a formally empty shell has one too.", "Energies are from the Fermi level, and states are counted down to −12 eV, or −17 for Sm 5d and Si 3p. A shell may have gaps between its marks, so its centre is a mean and needn't be a level. Weight in a distant band can pull a mark far out, and the centre too.", "Densities of states are of both spins, and are converged to about 5%, except beside narrow peaks and in dips. Those at the Fermi level are averaged over about 0.1 eV, so beside a steep edge they take in its tail.", "The rest of the states lies in shells that aren't named, such as most elements' outer s, or in no orbital, as between the atoms. Most metals' empty p shells aren't projected on, so their neighbours' counts and shares take in part of that weight.", "The d shell of Sm is wide enough to take in part of the neighbours' states, so its weight in the filled states and at the Fermi level can be too high.", "These states are calculated without spin–orbit coupling, which would split Os 5d.", "The remaining notes are on the crystal's structure and ground state.", "Sm is calculated as trivalent, with its 4f electrons held in the core, so their moment and levels are left out. Its PAW file is pslibrary's, regenerated with an added f projector that was set by agreement with VASP.", "The ground state's values with spin–orbit coupling are our DFT code's without it, plus the changes that VASP finds in r²SCAN, since our DFT code can't add it with our PAW files that hold 4f electrons in the core."], "values": {"filled_shells": {"Sm 5d": {"electrons_per_atom": 2.1, "centre_eV": -2.86, "lower_mark_eV": -7.7, "upper_mark_eV": -0.4}, "Os 5d": {"electrons_per_atom": 7.2, "centre_eV": -2.65, "lower_mark_eV": -5.5, "upper_mark_eV": -0.7}, "Si 3p": {"electrons_per_atom": 2.8, "centre_eV": -3.89, "lower_mark_eV": -6.5, "upper_mark_eV": -1.4}}, "states_at_the_fermi_level_per_eV_per_atom": 0.49, "mean_states_per_eV_per_atom_in_ranges_from_the_fermi_level": {"−1.5 to 0 eV": 0.75, "−0.3 to 0 eV": 0.61, "0 to 0.3 eV": 0.44, "0 to 1.5 eV": 0.32}, "shares_at_the_fermi_level_percent": {"Os 5d": 54, "Sm 5d": 22, "Si 3p": 12, "the rest": 12}, "states_at_the_fermi_level_per_eV_per_atom_of_its_element": {"Sm 5d": 0.54, "Os 5d": 0.66, "Si 3p": 0.15}}, "structure": {"cell": {"a": 4.184, "c": 9.742}, "sites": [["Sm", "2a", 0, 0, 0], ["Os", "4d", 0, 0.5, 0.25], ["Si", "4e", 0, 0, 0.3681]], "relaxed_in": "r²SCAN", "starting_structure": "a calculated one from the Materials Project"}, "ground_state": {"method": "r²SCAN", "program": "our DFT code", "energy_above_hull_meV_per_atom": 0, "magnetic_order_without_4f_moments": "none"}, "notes_on_the_results": {"notes": ["Within 1.5 eV of the Fermi level the density of states, per eV and atom and averaged over about 0.1 eV, is highest (0.95) at the lower end of that range. Within 1.5 eV of the Fermi level it is lowest (0.25) at +0.95 eV."]}, "run_times": {"this_property": ["Our DFT code, r²SCAN single point with density of states (5 atoms, 9×9×9 k-mesh, 17×17×17 k-mesh for the density of states): 26 s on 4 vCPUs (AMD EPYC)."]}}